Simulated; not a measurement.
{"formula": "La2Ni3RuAs4", "space_group": "P-4m2", "property": "magnetic ordering temperature, exchange couplings and magnons", "method": {"name": "r²SCAN linear response, with a classical Monte Carlo", "program": "The DFT code and UppASD 6.0.2"}, "notes": ["The spins are turned slightly, with all the electrons free to relax, and the energy is mapped on E = −Σ J e·e over pairs of unit vectors, so a positive J favours parallel spins.", "The Curie–Weiss temperature is much rougher than an ordering temperature, and can have the wrong sign where couplings compete.", "A coupling's neighbours are the number of such pairs that an atom of its first site has, on average.", "An element's sites are numbered as they come in the structure."], "caution": "Some of these results are doubtful; see the notes after them.", "values": {"curie_temperature_K": 102, "mean_field_temperature_K": 178, "curie_weiss_temperature_K": 178, "model_keeps_the_order": true, "magnon_bandwidth_meV": 460, "mean_spins_with_what_they_induce_μB": {"Ni1": 0.36, "Ru": 0.33}, "chief_couplings": [{"pair": "Ni1–Ru", "distance_Å": 3.0, "neighbours": 4, "J_meV": 9.6}, {"pair": "Ni1–Ru", "distance_Å": 6.7, "neighbours": 8, "J_meV": -0.43}, {"pair": "Ni1–Ru", "distance_Å": 8.99, "neighbours": 4, "J_meV": 1.1}, {"pair": "Ni1–Ru", "distance_Å": 11.77, "neighbours": 16, "J_meV": 0.01}, {"pair": "Ni1–Ni1", "distance_Å": 4.24, "neighbours": 4, "J_meV": -2.0}, {"pair": "Ni1–Ni1", "distance_Å": 5.99, "neighbours": 4, "J_meV": 5.6}, {"pair": "Ru–Ru", "distance_Å": 4.24, "neighbours": 4, "J_meV": -1.7}, {"pair": "Ru–Ru", "distance_Å": 5.99, "neighbours": 4, "J_meV": 1.6}]}, "structure": {"cell": {"a": 4.237, "c": 9.676}, "sites": [["La", "2g", 0, 0.5, 0.2547], ["Ni", "1a", 0, 0, 0], ["Ni", "2g", 0, 0.5, 0.6135], ["Ru", "1b", 0.5, 0.5, 0], ["As", "1c", 0.5, 0.5, 0.5], ["As", "1d", 0, 0, 0.5], ["As", "2g", 0, 0.5, 0.8642]], "relaxed_in": "r²SCAN", "starting_structure": "a calculated one from the Alexandria database"}, "ground_state": {"method": "r²SCAN", "program": "dft", "energy_above_hull_meV_per_atom": null, "magnetic_order": "ferromagnetic", "kind_of_order_is_decided_in_this_method": false}, "notes_on_the_results": {"notes": ["In this calculation it is a metal.", "All of one atom's couplings add up to: Ni1 +51.6, Ru +39.7 meV. The model fades them out between 12 and 24 Å, and each sum is of the faded ones, though the chief couplings are given whole.", "In the model this order is stable against every small turn, so no spiral, canting or other order lies lower. But the DFT code, with all the couplings that its k-mesh gives and none faded out, warned that the order is unstable. So it is doubtful that the order holds, though the model keeps it.", "In one direction its order has next to no stiffness, since its layers or chains are hardly coupled or since couplings cancel, and a lone layer or chain of such spins never quite orders. So the Monte Carlo's figure is only an estimate: the temperature at which the order spreads across the finite sample that was simulated, or across one of its layers. Whether and where the real crystal orders would depend on its anisotropy and on quantum fluctuations, which are left out.", "The magnons are from linear spin-wave theory without anisotropy, and the stiffness D of ħω = Dq² is 201 meV Å², the geometric mean of three principal values that run from 5.2 to 1300. That is an exchange stiffness A of 0.32 pJ/m. But the long waves depend too much on distant couplings for that to be given as a value. The higher magnons would be broadened by the electrons' spin flips. The model holds these small moments at a fixed size, so its magnons may be far off.", "The response is on a k-mesh of 576 points, with a smearing of 0.1 eV.", "Moments this small change their size as they turn, which the model leaves out, so the temperatures may be wrong by a factor of two or more.", "A metal's distant couplings converge slowly. In our test on 142 metals of up to 16 atoms, by the force theorem, a k-mesh 1.5 times as fine, with the couplings faded out by 36 Å, changed the mean-field temperature by a median 1%. It changed those stiffnesses and magnon speeds that we would give as values by a median 3%, and one in ten by over 14%, and it reversed the order's stability against small turns in 9 of the metals.", "The remaining notes are on the crystal's structure and ground state.", "The energy above the hull isn't given, since it didn't pass our checks.", "The magnetic order is undecided, since the lowest states are too close to rank with confidence. DFT often gives a metal weak moments that the real one lacks, so this one's may not be real."]}, "run_times": {"this_property": ["r²SCAN single point (10 atoms, 100 k-points, spin-polarised, light settings): 16 s on 4 vCPUs (AMD EPYC).", "r²SCAN single point with exchange couplings (10 atoms, 576 k-points, spin-polarised): 16 min on 8 vCPUs (Intel Xeon).", "UppASD, classical Heisenberg Monte Carlo temperature scan with the model's ground state and spin waves (2 spins and 688 couplings per cell, supercells of some thousands of spins): 7.2 min on 2 vCPUs (AMD EPYC).", "Together these used 2.4 vCPU-hours."]}}